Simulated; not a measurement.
{"title": "H(g) + CH₃* → CH₂* + H₂(g), at a surface C atom on otherwise H-covered diamond(001)-2×1", "sort": "abstraction by a radical", "process": "epitaxy on diamond from the vapour, or its doping, pretreatment or contamination", "equation": "H(g) + CH₃* → CH₂* + H₂(g)", "surface": "H-covered diamond(001)-2×1: rows of dimers, eight to a cell. Each dangling bond bears H, except at the reacting site. The site is the two atoms of one dimer (C and C), of which the first bears CH₃ and the second H. The step takes place at the first of those two atoms. In the equation, * marks a group on the surface.", "molecules": ["atomic hydrogen"], "series": [{"series": "abstraction by a radical, as the reaction changes (crystal: diamond; face: (001)-2×1; cover of the other sites: H; other atom's group: H; at a surface C atom)", "what_changes": "the reaction", "here": "H(g) + CH₃* → CH₂* + H₂(g)"}, {"series": "abstraction by a radical, as the crystal changes (reaction: H(g) + CH₃* → CH₂* + H₂(g); face: (001)-2×1; cover of the other sites: H; other atom's group: H)", "what_changes": "the crystal", "here": "diamond, at a surface C atom"}, {"series": "abstraction by a radical, as the face changes (reaction: H(g) + CH₃* → CH₂* + H₂(g); crystal: diamond; cover of the other sites: H; other atom's group: H; at a surface C atom)", "what_changes": "the face", "here": "(001)-2×1"}], "method": {"slab": "The slab has 7 atomic layers, and was built at the bulk's r²SCAN+rVV10 lattice constants. Its lowest two layers are held, as is the underside's ending of H on dimers. The top's reconstruction and cover were chosen, and weren't tested against others. For this record DFT relaxed all but the 48 held atoms of the slab's 147 (C₁₁₃H₃₄), in a periodic cell of 10.06 by 10.06 Å at 90° (1.01 nm²) that is 22.5 Å high.", "dft": "Plane-wave PAW DFT in our DFT code, with a cutoff of 510 eV (around which the plane waves fade out), a 2×2 mesh of k-points shifted from Γ by 0.5 and 0.5 of a step, Gaussian smearing of 0.02 eV and a dipole correction. Each gas is one molecule in a box, at the same cutoff. Structures were converged on r²SCAN+rVV10's own forces, to 0.03 eV/Å unless a doubt says otherwise, by our optimiser, in which a learned potential only chooses the next point. Each energy is then a single point with a search for lower electronic states, magnetic ones included. The values in HSE06-D3(BJ), rev-vdW-DF2, RPBE and ωB97M-V are such single points on r²SCAN+rVV10's structures, and not those methods' own minima or saddles. RPBE has no dispersion term, so can put a state that dispersion binds, as it does a large adsorbed molecule, far too high.", "search": "Paths were searched with the potential PET-MAD (PET-MAD-S 1.6, learned from r²SCAN without spin), with D3(BJ) added. From 3 choices of reacting atoms it relaxed 80 poses with the bonds half made, tried to climb from 8 of them to saddles, and drove the bonds from 26 other starts, and found 2 paths, repeats included. One of the lowest paths was then tried in DFT. Each saddle has a negative curvature in DFT, and was followed down on both sides. A lower path, or another reaction altogether, may exist. Any barrier between the gas and the path's start wasn't searched for in DFT.", "clusters": "A value “on a cluster” is the slab's in ωB97M-V, plus the named method's less ωB97M-V's on C2H7, which is cut from each structure around the reacting atoms, with H on its 3 cut bonds. A gas is its own cluster. Those runs are our DFT code's, all-electron and scalar-relativistic, with the functionals in x2c-TZVPPall with added diffuse functions, and with no counterpoise correction. CCSD(T) is on restricted Hartree–Fock orbitals, with a frozen core and frozen natural orbitals, in x2c-TZVPPall, and MP2 adds the step to x2c-QZVPPall with diffuse functions, without extrapolating. Whatever the cluster leaves out, such as most of a molecule's binding by dispersion, stays the hybrid's. As a test of the cut, the change from r²SCAN+rVV10 to ωB97M-V in the barrier differs by 0.15 eV between cluster and slab, or 73% of that value.", "zero_point_terms": "They are harmonic, from the vibrations of 6 atoms at and around the reacting bonds, with all the others held. Each is for r²SCAN+rVV10's own states, and needn't suit a method whose value is between others.", "warnings": "The optimiser's points go through the program's interface for dynamics, which can warn of a trajectory's energy whenever the search jumps to an unrelated structure. A real change of electronic state at a given structure shows against its single point, and is then listed as a doubt."}, "known_errors": ["This sort of step missed our check against measurements. Against 3 measured activation energies for an H atom to take hydrogen from silicon or diamond, with zero-point terms added and the lowest of our mechanisms for each, r²SCAN+rVV10 was off by 0.15 eV on average (131% of their mean size), and too low in each. Most of that error is diamond's, as silicon has almost no barrier.", "In 94 random steps of this kind, a second search with two to four times the tries found a path more than 0.1 eV lower, or one with no barrier, in 6, where barriers averaged 1.0 eV. Six slower ones hadn't ended, and neither search can find a mechanism that wasn't among its routes.", "On our structures, mostly of non-metals, VASP's single points repeated 133 of r²SCAN+rVV10's barriers to 0.008 eV on average (1% of their mean size), and 159 reaction energies to 0.012 eV (1%). A finer k-mesh moved such values by under 0.01 eV on average (under 1%), and by 0.17 eV at most.", "Energies are electronic ones, extrapolated to no smearing, with no zero-point, thermal or entropy terms and no spin–orbit coupling. They hold for this slab and coverage, and the slab's size wasn't varied for this case."], "reacting_bonds": {"site_and_mechanism": "the radical bonds to the H atom", "bonds_to_form": ["H148–H147"], "bonds_to_break": ["C144–H147"]}, "outcome": "One saddle was found on the path.", "values": [{"quantity": "barrier", "definition": "The energy of the saddle less that of intermediate 1. That minimum lies above the reactants apart in CCSD(T) on a cluster and ωB97M-V, so there the rise from the gas is larger.", "eV": {"r²SCAN+rVV10": 0.2, "CCSD(T) on a cluster": 0.38, "HSE06-D3(BJ)": 0.29, "rev-vdW-DF2": 0.16, "RPBE": 0.18, "ωB97M-V": 0.35}, "agreement": "The slab's 4 methods with dispersion span 0.19 eV, or 95% of r²SCAN+rVV10's value.", "zero_point_term_to_add_eV": {"r²SCAN+rVV10": -0.08}}, {"quantity": "saddle's energy from the gas", "definition": "The energy of the saddle less that of the reactants apart. It's negative where the saddle lies below the gas's level.", "eV": {"r²SCAN+rVV10": 0.11, "CCSD(T) on a cluster": 0.45, "HSE06-D3(BJ)": 0.29, "rev-vdW-DF2": 0.05, "RPBE": 0.26, "ωB97M-V": 0.42}, "agreement": "The slab's 4 methods with dispersion agree on the sign, and span 0.37 eV, or 336% of r²SCAN+rVV10's value. RPBE, without dispersion, has the same sign as r²SCAN+rVV10.", "zero_point_term_to_add_eV": {"r²SCAN+rVV10": -0.06}}, {"quantity": "reverse barrier", "definition": "The energy of the saddle less that of the path's end.", "eV": {"r²SCAN+rVV10": 0.51, "CCSD(T) on a cluster": 0.68, "HSE06-D3(BJ)": 0.48, "rev-vdW-DF2": 0.46, "RPBE": 0.6, "ωB97M-V": 0.62}, "agreement": "The slab's 4 methods with dispersion span 0.16 eV, or 31% of r²SCAN+rVV10's value.", "zero_point_term_to_add_eV": {"r²SCAN+rVV10": 0.0}}, {"quantity": "largest rise", "definition": "Each method's own largest rise from one state to a later one, between the reactants and the products, among the states that it calculated. In r²SCAN+rVV10 it's from intermediate 1 to the saddle.", "eV": {"r²SCAN+rVV10": 0.2, "CCSD(T) on a cluster": 0.45, "HSE06-D3(BJ)": 0.29, "rev-vdW-DF2": 0.16, "RPBE": 0.26, "ωB97M-V": 0.42}, "agreement": "The slab's 4 methods with dispersion span 0.26 eV, or 130% of r²SCAN+rVV10's value.", "zero_point_term_to_add_eV": {"r²SCAN+rVV10": -0.08}}, {"quantity": "adsorption energy", "definition": "The energy of intermediate 1 less that of the reactants apart. It's negative where the gas binds, before it reacts. Only places near the reacting sites were searched.", "eV": {"r²SCAN+rVV10": -0.09, "CCSD(T) on a cluster": 0.06, "HSE06-D3(BJ)": 0.0, "rev-vdW-DF2": -0.11, "RPBE": 0.08, "ωB97M-V": 0.07}, "agreement": "The slab's 4 methods with dispersion disagree on the sign, and span 0.18 eV. RPBE, without dispersion, has the opposite sign to r²SCAN+rVV10. CCSD(T) on a cluster has the opposite sign to r²SCAN+rVV10.", "zero_point_term_to_add_eV": {"r²SCAN+rVV10": 0.03}}, {"quantity": "reaction energy", "definition": "The energy of the products apart less that of the reactants apart. It's negative where the step releases energy. The surface after was relaxed from this path's end, and may not be in its lowest form.", "eV": {"r²SCAN+rVV10": -0.35, "CCSD(T) on a cluster": -0.18, "HSE06-D3(BJ)": -0.13, "rev-vdW-DF2": -0.36, "RPBE": -0.35, "ωB97M-V": -0.15}, "agreement": "The slab's 4 methods with dispersion agree on the sign, and span 0.23 eV, or 66% of r²SCAN+rVV10's value. RPBE, without dispersion, has the same sign as r²SCAN+rVV10.", "zero_point_term_to_add_eV": {"r²SCAN+rVV10": -0.12}}, {"quantity": "reaction energy before anything leaves", "definition": "The energy of the path's end less that of the reactants apart.", "eV": {"r²SCAN+rVV10": -0.4, "CCSD(T) on a cluster": -0.23, "HSE06-D3(BJ)": -0.19, "rev-vdW-DF2": -0.41, "RPBE": -0.34, "ωB97M-V": -0.2}, "agreement": "The slab's 4 methods with dispersion agree on the sign, and span 0.22 eV, or 55% of r²SCAN+rVV10's value. RPBE, without dispersion, has the same sign as r²SCAN+rVV10.", "zero_point_term_to_add_eV": {"r²SCAN+rVV10": -0.06}}, {"quantity": "desorption energy of what leaves", "definition": "The energy of the products apart less that of the path's end. It includes the surface's relaxation afterwards, and no barrier to it was searched for.", "eV": {"r²SCAN+rVV10": 0.04, "CCSD(T) on a cluster": 0.06, "HSE06-D3(BJ)": 0.06, "rev-vdW-DF2": 0.05, "RPBE": -0.02, "ωB97M-V": 0.06}, "agreement": "The slab's 4 methods with dispersion agree on the sign, and span 0.02 eV.", "zero_point_term_to_add_eV": {"r²SCAN+rVV10": -0.06}}], "rate_constants": {"about": "log₁₀ of rates in s⁻¹ over one saddle at one site, by harmonic transition-state theory. Each takes its method's energies, and r²SCAN+rVV10's quantum vibrations of the atoms that the zero-point terms cover, with those under 50 cm⁻¹ raised to that. The spread is that of the methods with dispersion. It isn't the whole error, since tunnelling, other paths, anharmonic motion and the other atoms' entropy are left out. None is given where a barrier is too low for the theory, or from a molecule that the method binds by under 3kT. They haven't been checked against measurements, and aren't rates of growth or etching.", "tables": [{"of": "From the gas over the saddle. It's for a free site and an ideal gas at 1 Torr, and holds while adsorbed molecules mostly desorb again. None is given where they would mostly fill the site.", "rates": [{"celsius": 700, "log10_per_second": {"r²SCAN+rVV10": 4.9, "CCSD(T) on a cluster": 3.1, "HSE06-D3(BJ)": 3.9, "rev-vdW-DF2": 5.2, "RPBE": 4.1, "ωB97M-V": 3.3}, "spread_in_decades": 2.1}, {"celsius": 900, "log10_per_second": {"r²SCAN+rVV10": 5.0, "CCSD(T) on a cluster": 3.5, "HSE06-D3(BJ)": 4.2, "rev-vdW-DF2": 5.2, "RPBE": 4.3, "ωB97M-V": 3.6}, "spread_in_decades": 1.7}, {"celsius": 1100, "log10_per_second": {"r²SCAN+rVV10": 5.0, "CCSD(T) on a cluster": 3.8, "HSE06-D3(BJ)": 4.3, "rev-vdW-DF2": 5.2, "RPBE": 4.5, "ωB97M-V": 3.9}, "spread_in_decades": 1.4}]}]}, "notes": ["Where two minima follow each other on the path, the saddle between them wasn't located. They can differ in conformation or in bonding.", "In the potential, 2 of the 2 paths that were found reached the product with no saddle."], "states": {"about": "All of these are r²SCAN+rVV10's, unless a key names another method. An atom's number is its place in the cell, and a bonded neighbour is any atom within about 1.3 times the sum of the covalent radii, which at a saddle can be a mere contact. Energies count from the surface before the step, with any arriving gas far away. An imaginary wavenumber is from DFT's curvature along a direction that the optimiser's model gave, so its size is a lower limit. Stiff vibrations are the harmonic ones above 1300 cm⁻¹, of the atoms around the reacting bonds alone. Atoms' moments are Hirshfeld's. A slab's gap and edges are those of the whole thin slab at its k-points, surface states and underside included, so they aren't the material's own. Those points omit Γ, so they can overstate even the slab's gap, and serve only to compare states. Where a molecule has no bound empty level, its LUMO is a state of its box. The dipole is the whole cell's, and is positive where its positive end is on top.", "in_order": [{"state": "the surface before the step", "is": "a minimum", "lengths_Å": {"C144–H147": 1.09}, "stiff_vibrations_per_cm": [1396, 1485, 1499, 3045, 3094, 3135], "bonded_neighbours_Å": {"C144": "H145 1.09, H147 1.09, H146 1.09, C6 1.52", "H147": "C144 1.09"}, "bader_charges_e": {"C144": 0.04, "H147": -0.02}, "gap_eV": {"r²SCAN+rVV10": 4.4, "HSE06-D3(BJ)": 4.75}, "band_edges_from_the_vacuum_eV": {"r²SCAN+rVV10": {"highest_filled": -4.69, "lowest_empty": -0.29}, "HSE06-D3(BJ)": {"highest_filled": -5.15, "lowest_empty": -0.4}}, "dipole_e_Å": 0.1}, {"state": "the arriving gas", "is": "an atom of H", "bonded_neighbours_Å": {"H148": "none"}, "bader_charges_e": {"H148": 0.0}, "moments_muB": {"molecule": 1.0, "H148": 1.0}}, {"state": "the path's start", "is": "a minimum", "energy_eV": -0.03, "lengths_Å": {"H148–H147": 2.43, "C144–H147": 1.09}}, {"state": "intermediate 1", "is": "a minimum", "energy_eV": -0.09, "lengths_Å": {"H148–H147": 3.32, "C144–H147": 1.09}, "stiff_vibrations_per_cm": [1396, 1485, 1497, 3049, 3095, 3136], "bonded_neighbours_Å": {"C144": "H145 1.09, H146 1.09, H147 1.09, C6 1.52", "H147": "C144 1.09", "H148": "none"}, "bader_charges_e": {"C144": 0.04, "H147": -0.01, "H148": -0.03}, "moments_muB": {"cell": 1.0, "H148": 0.8}, "gap_eV": {"r²SCAN+rVV10": 1.74, "HSE06-D3(BJ)": 2.96}, "dipole_e_Å": 0.03}, {"state": "the saddle", "is": "a saddle", "energy_eV": 0.11, "lengths_Å": {"H148–H147": 0.95, "C144–H147": 1.33}, "angles_deg": {"C144–H147–H148": 178}, "imaginary_wavenumber_per_cm": 1177, "stiff_vibrations_per_cm": [1449, 1568, 3097, 3175], "bonded_neighbours_Å": {"C144": "H145 1.08, H146 1.09, H147 1.33, C6 1.50", "H147": "H148 0.95, C144 1.33", "H148": "H147 0.95"}, "bader_charges_e": {"C144": -0.07, "H147": 0.08, "H148": -0.11}, "moments_muB": {"cell": 1.0, "H148": 0.39, "C144": 0.36}, "gap_eV": {"r²SCAN+rVV10": 2.23, "HSE06-D3(BJ)": 2.97}, "dipole_e_Å": -0.03}, {"state": "the path's end", "is": "a minimum", "energy_eV": -0.4, "lengths_Å": {"H148–H147": 0.74, "C144–H147": 2.95}, "stiff_vibrations_per_cm": [1459, 3147, 3239, 4380], "bonded_neighbours_Å": {"C144": "H145 1.08, H146 1.08, C6 1.47", "H147": "H148 0.74", "H148": "H147 0.74"}, "bader_charges_e": {"C144": -0.09, "H147": 0.01, "H148": -0.01}, "moments_muB": {"cell": 1.0, "C144": 0.66}, "gap_eV": {"r²SCAN+rVV10": 2.68, "HSE06-D3(BJ)": 3.41}, "dipole_e_Å": 0.07}, {"state": "the surface after the step", "is": "a minimum", "stiff_vibrations_per_cm": [1460, 3148, 3240], "bonded_neighbours_Å": {"C144": "H145 1.08, H146 1.08, C6 1.47"}, "bader_charges_e": {"C144": -0.09}, "moments_muB": {"cell": 1.0, "C144": 0.67}, "gap_eV": {"r²SCAN+rVV10": 2.72, "HSE06-D3(BJ)": 3.44}, "band_edges_from_the_vacuum_eV": {"r²SCAN+rVV10": {"highest_filled": -4.52, "lowest_empty": -1.8}, "HSE06-D3(BJ)": {"highest_filled": -4.96, "lowest_empty": -1.51}}, "dipole_e_Å": 0.07}, {"state": "the leaving gas", "is": "a molecule of H₂", "lengths_Å": {"H148–H147": 0.74}, "stiff_vibrations_per_cm": [4431], "bonded_neighbours_Å": {"H147": "H148 0.74", "H148": "H147 0.74"}, "bader_charges_e": {"H147": 0.0, "H148": 0.0}, "homo_lumo_gap_eV": {"r²SCAN+rVV10": 10.91, "HSE06-D3(BJ)": 11.49}}]}, "structures": {"about": "Positions in Å of the reacting groups and the atoms that hold them, with the vacuum along +z. The slab is periodic in its plane, so two bonded atoms may be printed a cell apart. The minima and saddles are r²SCAN+rVV10's.", "the path's start": "C6 4.25 3.77 12.24; C144 3.84 3.78 13.70; H145 2.77 3.79 13.87; H146 4.25 2.90 14.21; H147 4.27 4.64 14.21; H148 3.98 4.61 16.62", "the saddle": "C6 4.23 3.79 12.23; C144 3.72 3.83 13.65; H145 2.85 4.45 13.83; H146 3.67 2.88 14.17; H147 4.60 4.47 14.42; H148 5.20 4.91 15.00", "the path's end": "C6 4.21 3.78 12.23; C144 3.71 3.78 13.61; H145 3.19 4.63 14.04; H146 3.92 2.95 14.28; H147 5.64 5.08 15.43; H148 6.05 5.43 15.94"}, "run_times": ["relaxations with the learned potential PET-MAD and D3(BJ) (147 atoms): 42 s on 8 vCPUs (AMD EPYC).", "search for the step's paths with the learned potential PET-MAD and D3(BJ) (148 atoms): 7,748 s on 16 vCPUs (Intel Xeon).", "r²SCAN+rVV10 relaxation in our DFT code, with the learned potential PET-MAD choosing the steps, 2 runs (146 to 147 atoms): 31 to 280 s each on 16 vCPUs (AMD EPYC, Intel Xeon).", "r²SCAN+rVV10 single point in our DFT code, with a search for lower electronic states, 6 runs (146 to 148 atoms): 55 to 519 s each on 16 vCPUs (AMD EPYC, AMD EPYC 9755, Intel Xeon).", "r²SCAN+rVV10 relaxation of a molecule in our DFT code, with the learned potential PET-MAD choosing the steps, 2 runs (1 to 2 atoms): 18 to 35 s each on 8 vCPUs (AMD EPYC, Intel Xeon).", "r²SCAN+rVV10 single point of a molecule in our DFT code, with a search for lower electronic states, 2 runs (1 to 2 atoms): 24 to 34 s each on 8 vCPUs (AMD EPYC, Intel Xeon).", "r²SCAN+rVV10 search for saddles and their ends in our DFT code, with the learned potential PET-MAD choosing the steps (148 atoms): 3,169 s on 16 vCPUs (Intel Xeon).", "rev-vdW-DF2 single point of a molecule in our DFT code, with a search for lower electronic states, 2 runs (1 to 2 atoms): 10 to 14 s each on 8 vCPUs (AMD EPYC, Intel Xeon).", "RPBE single point of a molecule in our DFT code, with a search for lower electronic states, 2 runs (1 to 2 atoms): 7 to 9 s each on 8 vCPUs (AMD EPYC, Intel Xeon).", "HSE06-D3(BJ) single point of a molecule in our DFT code, with a search for lower electronic states, 2 runs (1 to 2 atoms): 8 to 14 s each on 8 vCPUs (AMD EPYC, Intel Xeon).", "ωB97M-V single point of a molecule in our DFT code, with a search for lower electronic states, 2 runs (1 to 2 atoms): 18 to 39 s each on 8 vCPUs (AMD EPYC, AMD EPYC 9755).", "rev-vdW-DF2 single point in our DFT code, with a search for lower electronic states (147 atoms): 69 s on 16 vCPUs (AMD EPYC 9755).", "RPBE single point in our DFT code, with a search for lower electronic states (147 atoms): 43 s on 16 vCPUs (AMD EPYC).", "HSE06-D3(BJ) single point in our DFT code, with a search for lower electronic states (147 atoms): 21 s on one H100.", "ωB97M-V single point in our DFT code, with a search for lower electronic states (147 atoms): 36 s on one H100.", "rev-vdW-DF2 single points on 4 structures in our DFT code, with a search for lower electronic states (148 atoms): 551 s on 16 vCPUs (Intel Xeon).", "RPBE single points on 4 structures in our DFT code, with a search for lower electronic states (148 atoms): 461 s on 16 vCPUs (Intel Xeon).", "HSE06-D3(BJ) single points on 4 structures in our DFT code, with a search for lower electronic states (148 atoms): 73 s on one H100.", "ωB97M-V single points on 4 structures in our DFT code, with a search for lower electronic states (148 atoms): 334 s on one H100.", "r²SCAN+rVV10 force constants by finite differences in our DFT code, 5 runs (146 to 148 atoms): 463 to 857 s each on 16 vCPUs (AMD EPYC, Intel Xeon).", "r²SCAN+rVV10 force constants by finite differences in our DFT code, 2 runs (1 to 2 atoms): 24 to 32 s each on 8 vCPUs (AMD EPYC, Intel Xeon).", "single points of a molecule or a capped cluster in HSE06-D3(BJ), ωB97M-V, r²SCAN+rVV10, in a triple-zeta basis, in our DFT code, 7 runs (1 to 9 atoms): 2 to 8 s each on 8 vCPUs (AMD EPYC, AMD EPYC 9755, Intel Xeon).", "CCSD(T) of a molecule or a capped cluster in a triple-zeta basis, with MP2 in a quadruple-zeta one, in our DFT code, 7 runs (1 to 9 atoms): 2 to 13 s each on 8 vCPUs (AMD EPYC, AMD EPYC 9755, Intel Xeon)."]}